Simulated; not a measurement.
{"formula": "RbNdTa2O7", "space_group": "P4/mmm", "property": "infrared spectrum", "method": {"name": "r²SCAN, from the harmonic vibrations at Γ and the Born charges", "program": "our DFT code", "known_error": "In our tests of r²SCAN on 200 measured infrared and Raman lines of 41 crystals, half of the frequencies were within 1.6% and nine in ten within 7%, soft ones worst, but no intensity was compared with a measurement; none of those tests used our PAW files with 4f in the core."}, "notes": ["By symmetry, the optical modes are 3A1g + B1g + 4Eg, seen in Raman spectra alone; 5A2u + 6Eu, seen in infrared spectra alone; and B2u, seen in neither.", "Only a few kinds of bond are examined in naming a mode's motion, so it may also stretch others.", "The lines are at their harmonic, transverse frequencies, and a negative one is imaginary. Stability away from Γ wasn't calculated. Intensities are areas, averaged over directions and for a mole of the formula as it's written. A relative one has the largest as 100, and is null where symmetry forbids the line. Brackets give the direction of the field that is absorbed. Only the main shares of the kinetic energy are given.", "The values leave out spin–orbit coupling.", "The remaining notes are on the crystal's structure and ground state.", "Nd is calculated as trivalent, with its 4f electrons held in the core, so their moment and levels are left out. Its PAW file is pslibrary's, regenerated with an added f projector that was set by agreement with VASP.", "The gap in r²SCAN is usually too narrow, but the 4f levels that are left out, above all Pr's and Tb's, can really lie inside a wide gap, and make the real one narrower still.", "The ground state's values with spin–orbit coupling are our DFT code's without it, plus the changes that VASP finds in r²SCAN, since our DFT code can't add it with our PAW files that hold 4f electrons in the core."], "caution": "Some of these results are doubtful; see the notes after them.", "structure": {"cell": {"a": 3.864, "c": 11.187}, "sites": [["Rb", "1a", 0, 0, 0], ["Nd", "1b", 0, 0, 0.5], ["Ta", "2h", 0.5, 0.5, 0.2985], ["O", "1d", 0.5, 0.5, 0.5], ["O", "2h", 0.5, 0.5, 0.1388], ["O", "4i", 0, 0.5, 0.3381]], "relaxed_in": "r²SCAN", "starting_structure": "a calculated one from the Open Quantum Materials Database"}, "values": {"infrared_active_lines": 11, "strongest_line_cm-1": null, "as_calculated_for_the_unstable_structure": {"strongest_line_cm-1": 672, "its_intensity_km_per_mol": 3876, "total_intensity_km_per_mol": 11836, "highest_polar_longitudinal_frequency_cm-1": 920, "lines": [{"frequency_cm-1": -32, "symmetry": "Eu (⊥ c)", "relative_intensity": 29, "raman_active": false, "kinetic_energy": "Nd 73%, O 18%"}, {"frequency_cm-1": 39, "symmetry": "Eu (⊥ c)", "relative_intensity": 3, "raman_active": false, "kinetic_energy": "Rb 87%"}, {"frequency_cm-1": 67, "symmetry": "A2u (∥ c)", "relative_intensity": 2, "raman_active": false, "kinetic_energy": "Rb 87%"}, {"frequency_cm-1": 81, "symmetry": "Eg", "relative_intensity": null, "raman_active": true, "kinetic_energy": "Ta 86%"}, {"frequency_cm-1": 117, "symmetry": "A1g", "relative_intensity": null, "raman_active": true, "kinetic_energy": "Ta 84%, O 16%"}, {"frequency_cm-1": 164, "symmetry": "A2u (∥ c)", "relative_intensity": 0, "raman_active": false, "kinetic_energy": "Nd 73%, Ta 25%"}, {"frequency_cm-1": 173, "symmetry": "Eu (⊥ c)", "relative_intensity": 15, "raman_active": false, "kinetic_energy": "O 99%"}, {"frequency_cm-1": 184, "symmetry": "Eg", "relative_intensity": null, "raman_active": true, "kinetic_energy": "O 99%"}, {"frequency_cm-1": 197, "symmetry": "Eu (⊥ c)", "relative_intensity": 87, "raman_active": false, "kinetic_energy": "O 69%, Ta 28%"}, {"frequency_cm-1": 218, "symmetry": "Eg", "relative_intensity": null, "raman_active": true, "kinetic_energy": "O 89%"}, {"frequency_cm-1": 249, "symmetry": "Eu (⊥ c)", "relative_intensity": 8, "raman_active": false, "kinetic_energy": "O 95%"}, {"frequency_cm-1": 293, "symmetry": "B2u", "relative_intensity": null, "raman_active": false, "kinetic_energy": "O 100%"}, {"frequency_cm-1": 326, "symmetry": "B1g", "relative_intensity": null, "raman_active": true, "kinetic_energy": "O 100%"}, {"frequency_cm-1": 426, "symmetry": "A2u (∥ c)", "relative_intensity": 20, "raman_active": false, "kinetic_energy": "O 84%"}, {"frequency_cm-1": 470, "symmetry": "A1g", "relative_intensity": null, "raman_active": true, "kinetic_energy": "O 92%"}, {"frequency_cm-1": 546, "symmetry": "A2u (∥ c)", "relative_intensity": 14, "raman_active": false, "kinetic_energy": "O 98%"}, {"frequency_cm-1": 662, "symmetry": "Eg", "relative_intensity": null, "raman_active": true, "kinetic_energy": "O 98%", "motion": "stretches Ta–O"}, {"frequency_cm-1": 672, "symmetry": "Eu (⊥ c)", "relative_intensity": 100, "raman_active": false, "kinetic_energy": "O 98%", "motion": "stretches Ta–O"}, {"frequency_cm-1": 859, "symmetry": "A2u (∥ c)", "relative_intensity": 26, "raman_active": false, "kinetic_energy": "O 94%", "motion": "stretches Ta–O"}, {"frequency_cm-1": 927, "symmetry": "A1g", "relative_intensity": null, "raman_active": true, "kinetic_energy": "O 92%", "motion": "stretches Ta–O"}]}}, "ground_state": {"method": "r²SCAN", "program": "our DFT code", "energy_above_hull_meV_per_atom": 42, "magnetic_order_without_4f_moments": "none"}, "notes_on_the_results": {"notes": ["The second strongest line, at 197 cm⁻¹, is 87% as strong as the strongest, so a small error could make them change places. No line or strength counts as a value, since the structure is unstable.", "The Born charges, as means over directions and each element's atoms, are 1.41 for Rb, 3.94 for Nd, 5.94 for Ta and −2.46 for O. A line's dipole needn't follow from the mean Born charges, since their principal values run from 2.91 to 4.46 for Nd and from −5.01 to −1.13 for O.", "An imaginary frequency means that in r²SCAN the crystal would distort along that vibration. Moving the atoms along the vibration at 32i cm⁻¹ would lower the space group to Amm2 or Pmm2, or further, depending on how its components are combined."]}, "run_times": {"this_property": ["Our DFT code, r²SCAN DFPT Γ-point phonons, permittivity and Born charges with their ground state (11 atoms, 100 k-points, 400-point k-mesh for the field's response in a reduced basis, 784-point k-mesh for the sum of the electric susceptibility): 2.3 min on 16 vCPUs (AMD EPYC)."]}}